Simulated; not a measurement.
{"formula": "NpPdBi", "space_group": "F-43m", "property": "magnetic ground state among collinear orders", "method": {"name": "r²SCAN+rVV10", "program": "dft", "known_error": "On compounds of Ce, Yb and the actinides in our tests, it told rightly whether a magnet has a net moment or is an antiferromagnet in 29 of 41, and gave moments to 30 of 43 that have no magnetic order."}, "notes": ["The moments are spins alone, and a site's is that within a sphere whose radius is about 0.4 of its atom's shortest bond.", "The values with spin–orbit coupling rest on a further run, with no atom moved and the spins started along c. All the others leave it out. A small change in an actinide's spin doesn't show that the coupling matters little.", "A partly filled 5f shell has several states in r²SCAN, and a calculation can end in one that is up to 0.1 eV per atom above the lowest, with another gap and another ranking of the magnetic orders. In our tests, r²SCAN's volumes for metals with moments on uranium, plutonium or americium ran from 6% too small to 15% too large.", "The moments on neptunium are the spins alone, without the orbital moment, which opposes the spin and is usually as large or larger. The real moments on neptunium, and their order, may be quite different, and in many such metals they vanish.", "DFT can miss strong correlation in the 5f bands of neptunium, so the real states at the Fermi level may be quite different.", "r²SCAN+rVV10 can give a metal moments that are too large, or that the real one lacks, and can choose the wrong order."], "caution": "Some of these results are doubtful; see the notes after them.", "values": {"magnetic_order": "antiferromagnetic", "kind_of_order_is_decided_in_this_method": false, "net_moment_μB_per_formula_unit": 0.0, "site_moments_μB": {"Np": [3.71, -3.71]}, "with_spin_orbit": {"sizes_of_spin_moments_μB": {"Np": 3.56}}, "without_it_on_the_same_k_points": {"sizes_of_spin_moments_μB": {"Np": 3.71}}, "list_of_orders": [{"order": "the ground state's order (spins opposed in half of the Np–Np pairs at 4.78 Å and all at 6.76 Å)", "energy_meV_per_magnetic_atom": -1.2}, {"order": "spins opposed in 2/3 of the Np–Np pairs at 4.78 Å and none at 6.76 Å", "energy_meV_per_magnetic_atom": -0.8}, {"order": "parallel spins", "energy_meV_per_magnetic_atom": 0}, {"order": "spins opposed in 2/3 of the Np–Np pairs at 4.78 Å and 1/3 at 6.76 Å", "energy_meV_per_magnetic_atom": 1.1}]}, "structure": {"cell": {"a": 6.764}, "sites": [["Np", "4a", 0, 0, 0], ["Pd", "4c", 0.25, 0.25, 0.25], ["Bi", "4b", 0.5, 0.5, 0.5]], "relaxed_in": "r²SCAN+rVV10", "starting_structure": "a calculated one, made by putting other elements into a structure from the Materials Project or the Crystallography Open Database and relaxing it with the learned potential PET-OMat"}, "ground_state": {"method": "r²SCAN+rVV10", "program": "dft", "energy_above_hull_meV_per_atom": 0}, "notes_on_the_results": {"notes": ["By their coarse meshes of k-points, the list's energies can be several meV off.", "The magnetic order is undecided, since the lowest states are too close to rank with confidence. One of them has a net moment of 4.0 μB per formula unit, and the values are for another. Spins are opposed in half of the Np–Np pairs at 4.78 Å and in all at 6.76 Å. The spins form alternating (111) layers, 3.9 Å apart.", "This is the lowest state found from four collinear starts. The list's distances and energies, per Np, are from rougher runs with fewer k-points, on the structure relaxed from parallel spins. With the full k-points, and relaxed only where that promised a gain, this state lies 1.6 meV per Np below parallel spins. Relaxing this order promised next to no gain, so its structure is the one to which the parallel start relaxed.", "The ground state's bands, in r²SCAN+rVV10, touch or overlap only slightly, and that functional can close a real gap.", "Spin–orbit coupling takes the ground state's density of states at the Fermi level from 0.04 to 0.06 per eV per atom."]}}